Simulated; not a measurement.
{"formula": "PdCrO4", "space_group": "Cmmm", "property": "magnetic ground state among collinear orders", "method": {"name": "r²SCAN", "program": "dft", "known_error": "On insulators without a U in our tests, it told rightly whether a magnet has a net moment or is an antiferromagnet in 124 of 135, missed measured ordered moments by 0.4 μB on average, and gave an order to 9 of 22 that really have none. Its competing phases and elements may have used any of our builds. Put on one zero, their energies agreed within 0.13 meV per atom in nine of ten, but about one magnetic run in fifty ended in another state."}, "notes": ["The moments are spins alone, and a site's is that within a sphere whose radius is about 0.4 of its atom's shortest bond.", "A label such as O2 counts that element's sites, in the structure's order."], "caution": "Some of these results are doubtful; see the notes after them.", "structure": {"cell": {"a": 6.341, "b": 6.268, "c": 3.009}, "sites": [["Pd", "2a", 0, 0, 0], ["Cr", "2c", 0.5, 0, 0.5], ["O", "4g", 0.3127, 0, 0], ["O", "4j", 0, 0.2046, 0.5]], "relaxed_in": "r²SCAN", "starting_structure": "a calculated one, made by putting other elements into a structure from the Materials Project or the Crystallography Open Database and relaxing it with the learned potential PET-OMat"}, "values": {"magnetic_order": "antiferromagnetic", "kind_of_order_is_decided_in_this_method": true, "net_moment_μB_per_formula_unit": 0.0, "site_moments_μB": {"Cr": [1.56, -1.56], "O2": [0.08, -0.08]}, "list_of_orders": [{"order": "the ground state's order (spins opposed in all of the Cr–Cr pairs at 3.01 Å and none at 4.46 Å)", "energy_meV_per_magnetic_atom": -17.5}, {"order": "spins opposed in half of the Cr–Cr pairs at 3.01 Å and half at 4.46 Å", "energy_meV_per_magnetic_atom": -9.2}, {"order": "spins opposed in all of the Cr–Cr pairs at 3.01 Å and all at 4.46 Å", "energy_meV_per_magnetic_atom": -7.5}, {"order": "parallel spins", "energy_meV_per_magnetic_atom": 0}]}, "ground_state": {"method": "r²SCAN", "program": "dft", "energy_above_hull_meV_per_atom": 37}, "notes_on_the_results": {"notes": ["By their coarse meshes of k-points, the list's energies can be several meV off.", "Another structure of this formula, one built by analogy with a form of NiCrO₄, in space group Cmcm, lies 15 meV per atom below the crystal.", "Spins are opposed in all of the Cr–Cr pairs at 3.01 Å. The spins form alternating (001) layers, 3.0 Å apart.", "This is the lowest state found from 16 collinear starts. The list's distances and energies, per Cr, are from rougher runs with fewer k-points, on the structure relaxed from parallel spins. With the two compared states relaxed and with the full k-points, this state lies 21 meV per Cr below parallel spins. The list leaves out further states, from +0.4 up.", "Without a U, the gap in r²SCAN of a compound with moments on an open d shell can be several times too narrow."]}}